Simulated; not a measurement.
{"formula": "RbNpI2Br6", "space_group": "P-1", "property": "magnetic ground state among collinear orders", "method": {"name": "r²SCAN+rVV10", "program": "dft", "known_error": "On compounds of Ce, Yb and the actinides in our tests, it told rightly whether a magnet has a net moment or is an antiferromagnet in 29 of 41, and gave moments to 30 of 43 that have no magnetic order."}, "notes": ["The moments are spins alone, and a site's is that within a sphere whose radius is about 0.4 of its atom's shortest bond.", "A label such as Br2 counts that element's sites, in the structure's order.", "The values with spin–orbit coupling rest on a further run, with no atom moved and the spins started along c. All the others leave it out. A small change in an actinide's spin doesn't show that the coupling matters little.", "A partly filled 5f shell has several states in r²SCAN, and a calculation can end in one that is up to 0.1 eV per atom above the lowest, with another gap and another ranking of the magnetic orders.", "The moments on neptunium are the spins alone, without the orbital moment, which opposes the spin and is usually as large or larger. The real moments on neptunium, and their order, may be quite different, or they may vanish.", "r²SCAN puts the filled 5f levels of neptunium too high and the empty ones too low, so the real gap may be much wider than r²SCAN's, as it was by 1.5 to 2 eV in our tests of three dioxides.", "With spin–orbit coupling a gap in r²SCAN+rVV10 is usually too narrow, so it needn't be nearer the real one than the gap without."], "caution": "Some of these results are doubtful; see the notes after them.", "values": {"magnetic_order": "antiferromagnetic", "kind_of_order_is_decided_in_this_method": false, "net_moment_μB_per_formula_unit": 0.0, "site_moments_μB": {"Np": [2.4, -2.4], "Br2": [0.07, -0.07], "Br3": [0.06, -0.06], "Br1": [0.08, -0.08]}, "with_spin_orbit": {"sizes_of_spin_moments_μB": {"Np": 2.22}}, "without_it_on_the_same_k_points": {"sizes_of_spin_moments_μB": {"Np": 2.4}}, "list_of_orders": [{"order": "the ground state's order (spins opposed in all of the Np–Np pairs at 6.82 Å, none at 7.46 Å and none at 8.75 Å)", "energy_meV_per_magnetic_atom": -0.9}, {"order": "spins opposed in all of the Np–Np pairs at 6.82 Å, none at 7.46 Å and all at 8.75 Å", "energy_meV_per_magnetic_atom": -0.7}, {"order": "spins opposed in all of the Np–Np pairs at 6.82 Å, all at 7.46 Å and none at 8.75 Å", "energy_meV_per_magnetic_atom": -0.5}, {"order": "spins opposed in all of the Np–Np pairs at 6.82 Å, all at 7.46 Å and all at 8.75 Å", "energy_meV_per_magnetic_atom": -0.2}, {"order": "parallel spins", "energy_meV_per_magnetic_atom": 0}]}, "structure": {"cell": {"a": 6.821, "b": 7.465, "c": 8.751, "alpha": 68.83, "beta": 80.78, "gamma": 63.89}, "sites": [["Rb", "1a", 0, 0, 0], ["Np", "1f", 0.5, 0, 0.5], ["I", "2i", 0.1608, 0.5277, 0.8906], ["Br", "2i", 0.0765, 0.1639, 0.573], ["Br", "2i", 0.416, 0.9701, 0.2232], ["Br", "2i", 0.4455, 0.4038, 0.3351]], "relaxed_in": "r²SCAN+rVV10", "starting_structure": "a calculated one from the Alexandria database"}, "ground_state": {"method": "r²SCAN+rVV10", "program": "dft", "energy_above_hull_meV_per_atom": 77}, "notes_on_the_results": {"notes": ["By their coarse meshes of k-points, the list's energies can be several meV off.", "The crystal's relaxation moved far from the starting structure.", "The crystal's relaxation began in space group P1 with 10 atoms in the primitive cell, and ended within 0.03 Å of the higher symmetry of space group P-1.", "The magnetic order is undecided, since the lowest states are too close to rank with confidence. One of them has a net moment of 2.0 μB per formula unit, and the values are for another. Spins are opposed in all of the Np–Np pairs at 6.82 Å and in none at 7.47 Å. The spins form alternating (100) layers, 6.1 Å apart. With its spins parallel, the net moment is 2.00 μB per formula unit, which counts the spin outside the spheres too.", "This is the lowest state found from 13 collinear starts. The list's distances and energies, per Np, are from rougher runs with fewer k-points, on the structure relaxed from parallel spins. With the two compared states relaxed and with the full k-points, this state lies 0.7 meV per Np below parallel spins. The gap depends on the order: in r²SCAN+rVV10 and on the same k-points, another state, with a net moment of 2.0 μB per formula unit, has a gap that is 0.10 eV narrower. The list leaves out further states, from +0.1 up."]}}